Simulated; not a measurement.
{"series": "Capture at the (+1/0) level of Li_i in β-Ga₂O₃, alone and with a neighbouring defect", "what_changes": "the neighbour", "about": "These values are gathered from the members' own records, and the series may have further members that aren't given here. A pair of members is compared in the methods that have both. The methods disagree on it if two put it in opposite orders, each by more than any stated margin, and it's otherwise too close to tell if one is within that margin. Signs are counted likewise. A percentage is null where the mean size is within the margin. Agreement between methods doesn't show that they're right.", "quantities": [{"quantity": "the level above the valence band, in eV", "methods_and_checks": ["DFT, in supercells of 120 to 224 sites, with the screened hybrid HSE06, r²SCAN with 1/ε∞ of exact exchange (DD-r²SCAN), the middle-range hybrid HISS and plain r²SCAN. Each has its own band edges and its own curves, along the line between the two charges' minima. A small v is a vacancy. HSE06's levels passed their lab check, missing 55 measured ones, mostly in Si, Ge and GaN, by 0.13 eV on average (10% of the gap), while HISS's and r²SCAN's failed it. HSE06's differences within a host missed by 0.14 eV, nearly their own mean size, its only three in oxides were about 0.4 eV too shallow, and no gate oxide or silicon nitride was checked."], "members": [{"member": "Li_Ga–Li_i", "note": "It lies on site 1 of Ga's 2 kinds (4 O at a mean 1.84 Å in the crystal). Its own record has further notes.", "HSE06": 1.01, "DD-r²SCAN": 1.77, "HISS": 1.58, "r²SCAN": 0.3}, {"member": "Be_Ga–Li_i", "note": "It lies on site 1 of Ga's 2 kinds (4 O at a mean 1.84 Å in the crystal).", "HSE06": 0.53, "DD-r²SCAN": 1.31, "HISS": 1.16}, {"member": "Ca_Ga–Li_i", "note": "It lies on site 2 of Ga's 2 kinds (6 O at a mean 2.00 Å in the crystal). It's outside the gap in r²SCAN.", "HSE06": 0.51, "DD-r²SCAN": 1.29, "HISS": 1.11, "r²SCAN": -0.08}, {"member": "Fe_Ga–Li_i", "note": "It lies on site 2 of Ga's 2 kinds (6 O at a mean 2.00 Å in the crystal). Its own record has further notes.", "HSE06": 3.03, "DD-r²SCAN": 3.81, "HISS": 3.33, "r²SCAN": 2.46}], "agreement": {"margin": 0.03, "all methods": {"on_each_member's_sign": {"agree": 3, "disagree": 1}, "on_each_pair's_order": {"agree": 5, "disagree": 0, "too_close_to_tell": 1}}, "DD-r²SCAN against HSE06": {"on_each_member's_sign": {"agree": 4, "disagree": 0}, "on_each_pair's_order": {"agree": 5, "disagree": 0, "too_close_to_tell": 1}, "mean_difference": 0.775, "mean_absolute_difference_as_percent_of_the_mean_size": 61.0, "mean_absolute_difference_in_changes_between_members_as_percent_of_their_mean_size": 0.7}, "HISS against HSE06": {"on_each_member's_sign": {"agree": 4, "disagree": 0}, "on_each_pair's_order": {"agree": 5, "disagree": 0, "too_close_to_tell": 1}, "mean_difference": 0.525, "mean_absolute_difference_as_percent_of_the_mean_size": 41.3, "mean_absolute_difference_in_changes_between_members_as_percent_of_their_mean_size": 12.7}, "r²SCAN against HSE06": {"on_each_member's_sign": {"agree": 2, "disagree": 1}, "on_each_pair's_order": {"agree": 3, "disagree": 0}, "mean_difference": -0.623, "mean_absolute_difference_as_percent_of_the_mean_size": 41.1, "mean_absolute_difference_in_changes_between_members_as_percent_of_their_mean_size": 5.6}}}, {"quantity": "the mean of the two charges' relaxation energies, in eV", "methods_and_checks": ["DFT, in supercells of 120 to 224 sites, with the screened hybrid HSE06, r²SCAN with 1/ε∞ of exact exchange (DD-r²SCAN), the middle-range hybrid HISS and plain r²SCAN. Each has its own band edges and its own curves, along the line between the two charges' minima. A small v is a vacancy. These missed their lab check: 20 in HSE06, mostly in GaN, were too large by 0.17 eV on average (53% of their mean), as an offset and not a factor, though changes within a host were good to 28%."], "members": [{"member": "Li_Ga–Li_i", "note": "It lies on site 1 of Ga's 2 kinds (4 O at a mean 1.84 Å in the crystal). Its own record has further notes. r²SCAN's rests on an extended curve.", "HSE06": 1.19, "DD-r²SCAN": 1.36, "HISS": 1.42, "r²SCAN": 0.79}, {"member": "Be_Ga–Li_i", "note": "It lies on site 1 of Ga's 2 kinds (4 O at a mean 1.84 Å in the crystal). HSE06's and DD-r²SCAN's rest on an extended curve.", "HSE06": 1.28, "DD-r²SCAN": 1.51, "HISS": 1.57}, {"member": "Ca_Ga–Li_i", "note": "It lies on site 2 of Ga's 2 kinds (6 O at a mean 2.00 Å in the crystal). HSE06's and r²SCAN's rest on an extended curve.", "HSE06": 1.13, "DD-r²SCAN": 1.34, "HISS": 1.43, "r²SCAN": 0.39}, {"member": "Fe_Ga–Li_i", "note": "It lies on site 2 of Ga's 2 kinds (6 O at a mean 2.00 Å in the crystal). Its own record has further notes. r²SCAN's rests on an extended curve.", "HSE06": 0.98, "DD-r²SCAN": 1.06, "HISS": 1.09, "r²SCAN": 0.81}], "agreement": {"margin": 0.03, "all methods": {"on_each_member's_sign": {"agree": 4, "disagree": 0}, "on_each_pair's_order": {"agree": 3, "disagree": 1, "too_close_to_tell": 2}}, "DD-r²SCAN against HSE06": {"on_each_member's_sign": {"agree": 4, "disagree": 0}, "on_each_pair's_order": {"agree": 5, "disagree": 0, "too_close_to_tell": 1}, "mean_difference": 0.173, "mean_absolute_difference_as_percent_of_the_mean_size": 15.1, "mean_absolute_difference_in_changes_between_members_as_percent_of_their_mean_size": 51.0}, "HISS against HSE06": {"on_each_member's_sign": {"agree": 4, "disagree": 0}, "on_each_pair's_order": {"agree": 5, "disagree": 0, "too_close_to_tell": 1}, "mean_difference": 0.233, "mean_absolute_difference_as_percent_of_the_mean_size": 20.3, "mean_absolute_difference_in_changes_between_members_as_percent_of_their_mean_size": 65.6}, "r²SCAN against HSE06": {"on_each_member's_sign": {"agree": 3, "disagree": 0}, "on_each_pair's_order": {"agree": 1, "disagree": 1, "too_close_to_tell": 1}, "mean_difference": -0.437, "mean_absolute_difference_as_percent_of_the_mean_size": 39.7, "mean_absolute_difference_in_changes_between_members_as_percent_of_their_mean_size": 271.4}}}, {"quantity": "the classical barrier to capturing an electron, in eV, where the level is in the gap and the curves give one under 2.5", "methods_and_checks": ["DFT, in supercells of 120 to 224 sites, with the screened hybrid HSE06, r²SCAN with 1/ε∞ of exact exchange (DD-r²SCAN), the middle-range hybrid HISS and plain r²SCAN. Each has its own band edges and its own curves, along the line between the two charges' minima. A small v is a vacancy. These missed their lab check: half of 16 in HSE06 were 0.12 to 2.3 eV where the measured activation energy is under 0.09, so a high one doesn't show that the real capture is slow."], "members": [{"member": "Li_Ga–Li_i", "note": "It lies on site 1 of Ga's 2 kinds (4 O at a mean 1.84 Å in the crystal). Its own record has further notes. HSE06's, DD-r²SCAN's, HISS's and r²SCAN's rest on an extended curve."}, {"member": "Be_Ga–Li_i", "note": "It lies on site 1 of Ga's 2 kinds (4 O at a mean 1.84 Å in the crystal)."}, {"member": "Ca_Ga–Li_i", "note": "It lies on site 2 of Ga's 2 kinds (6 O at a mean 2.00 Å in the crystal)."}, {"member": "Fe_Ga–Li_i", "note": "It lies on site 2 of Ga's 2 kinds (6 O at a mean 2.00 Å in the crystal). Its own record has further notes. r²SCAN's rests on an extended curve.", "HSE06": 0.01, "r²SCAN": 0.01}]}, {"quantity": "the classical barrier to capturing a hole, in eV, where the level is in the gap and the curves give one under 2.5", "methods_and_checks": ["DFT, in supercells of 120 to 224 sites, with the screened hybrid HSE06, r²SCAN with 1/ε∞ of exact exchange (DD-r²SCAN), the middle-range hybrid HISS and plain r²SCAN. Each has its own band edges and its own curves, along the line between the two charges' minima. A small v is a vacancy. These missed their lab check: half of 16 in HSE06 were 0.12 to 2.3 eV where the measured activation energy is under 0.09, so a high one doesn't show that the real capture is slow."], "members": [{"member": "Li_Ga–Li_i", "note": "It lies on site 1 of Ga's 2 kinds (4 O at a mean 1.84 Å in the crystal). Its own record has further notes. DD-r²SCAN's, HISS's and r²SCAN's rest on an extended curve.", "HSE06": 0.0, "DD-r²SCAN": 0.06, "HISS": 0.01, "r²SCAN": 0.08}, {"member": "Be_Ga–Li_i", "note": "It lies on site 1 of Ga's 2 kinds (4 O at a mean 1.84 Å in the crystal). HSE06's and DD-r²SCAN's rest on an extended curve.", "DD-r²SCAN": 0.0, "HISS": 0.02}, {"member": "Ca_Ga–Li_i", "note": "It lies on site 2 of Ga's 2 kinds (6 O at a mean 2.00 Å in the crystal). HSE06's and DD-r²SCAN's rest on an extended curve.", "HSE06": 0.07, "DD-r²SCAN": 0.0, "HISS": 0.01}, {"member": "Fe_Ga–Li_i", "note": "It lies on site 2 of Ga's 2 kinds (6 O at a mean 2.00 Å in the crystal). Its own record has further notes."}]}]}